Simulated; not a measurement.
{"formula": "In2BP3O12", "space_group": "P6_3/m", "property": "relaxed structure and ground state", "method": {"name": "rev-vdW-DF2", "program": "VASP 6.6.1", "in_general": "The crystal is relaxed with density functional theory in VASP, a plane-wave PAW code, using rev-vdW-DF2, a nonlocal van der Waals functional, with spin. DFT starts from a learned potential's guess (PET-MAD or PET-OMat) where that lies near the starting structure, and from the starting structure too where the guess goes far. A few collinear magnetic orders are tried wherever a moment survives, and the relaxation keeps the starting symmetry unless such an order lowers it. All this is at 0 K, for perfectly ordered crystals, without zero-point energy, spin–orbit coupling or a Hubbard U. VASP gives the energies, forces and stresses, and our own optimiser moves the atoms and the cell, with the stress corrected for the finite cutoff."}, "values": {"volume_Å3_per_atom": 12.67, "density_g_per_cm3": 3.82, "formation_energy_eV_per_atom": -2.183, "band_gap_eV": 3.96, "least_direct_gap_eV": 3.96, "magnetic_order": "none"}, "structure": {"cell": {"a": 8.205, "c": 7.824}, "sites": [["In", "4f", "1/3", "2/3", 0.044], ["B", "2a", 0, 0, 0.25], ["P", "6h", 0.3495, 0.0422, 0.25], ["O", "6h", 0.0661, 0.1899, 0.25], ["O", "6h", 0.1216, 0.5155, 0.25], ["O", "12i", 0.1554, 0.7399, 0.5854]], "relaxed_in": "rev-vdW-DF2", "starting_structure": "a measured one from the Crystallography Open Database", "before_relaxation": {"space_group": "P6_3/m", "cell": {"a": 8.17, "c": 7.737}, "sites": [["In", "4f", "1/3", "2/3", 0.0442], ["B", "2a", 0, 0, 0.25], ["P", "6h", 0.3506, 0.0417, 0.25], ["O", "6h", 0.0611, 0.188, 0.25], ["O", "6h", 0.1251, 0.5137, 0.25], ["O", "12i", 0.1539, 0.7338, 0.5866]]}}, "measured": ["Measured at an unlisted temperature: a = 8.170 Å and c = 7.737 Å (Zhang et al., Journal of Solid State Chemistry, 2010; COD 1563587). The relaxed volume is 2.0% larger. In the measured cell, the relaxed fractional coordinates put every atom within 0.05 Å of its measured place."], "notes_on_the_results": {"notes": ["Relaxed In₂BP₃O₁₂: space group P6_3/m, 36 atoms in the primitive cell, 12.67 Å³ per atom, 3.82 g/cm³", "Neighbours: In has 6 O (3 at 2.10 and 3 at 2.24 Å) [InO₆ octahedron, angles 74 to 99°]. B has 3 O at 1.37 Å. P has 4 O (2 at 1.52, 1 at 1.56 and 1 at 1.60 Å). O1 has 1 B at 1.37 Å and 1 P at 1.60 Å (B–O–P 131°). O2 has 1 P at 1.56 Å and 2 In at 2.24 Å. O3 has 1 P at 1.52 Å and 1 In at 2.10 Å (P–O–In 139°). The shortest In–In distance is 3.22 Å.", "Formation energy: −2.183 eV per atom, from tetragonal In (space group I4/mmm), α-rhombohedral B (space group R-3m), black P (space group Cmce; measured enthalpies usually start from red P or else from white P, which lies higher) and O₂ molecules.", "Magnetism: no moments survive from a start with parallel spins.", "Band gap (rev-vdW-DF2): 3.96 eV, direct, at Γ."]}, "run_times": {"this_calculation": ["The learned potential PET-MAD, first guess at the structure, which DFT may not use (36 atoms): 11 s on 4 vCPUs (AMD EPYC).", "VASP, rev-vdW-DF2 single point, 2 runs (36 atoms): 3.7 min (3×3×3 k-mesh, spin-polarised, light settings) and 4.5 min (4×4×4 k-mesh) on 32 vCPUs (AMD EPYC).", "The learned potential PET-OMat, finite-difference Hessian to precondition DFT's relaxation (36 atoms): 15 s on 4 vCPUs (AMD EPYC).", "VASP, rev-vdW-DF2 relaxation (36 atoms, 3×3×3 k-mesh, 3 steps): 5.5 min on 32 vCPUs (AMD EPYC).", "VASP, rev-vdW-DF2 single point with band energies (36 atoms, 3×3×3 k-mesh, bands at 51 k-points): 12 min on 32 vCPUs (AMD EPYC).", "Together these used 13 vCPU-hours."]}}